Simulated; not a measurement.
{"formula": "Y6Au5Sn", "space_group": "Cmmm", "property": "optical response and colour of a metal", "method": {"name": "r²SCAN", "program": "dft", "known_error": "In our tests on 21 metals, its reflectance near 633 nm missed the measured one by 4 percentage points in the median, but by 19 to 28 in copper, TiN and AuAl₂, and in an earlier test by 38 in VN."}, "notes": ["The spectrum is that of independent particles, without local fields or spin–orbit coupling. The free electrons' damping isn't calculated, but taken as 0.1 eV. The transitions between bands are smeared by 0.1 eV, and their lifetimes, which would smooth peaks and dips, are left out.", "A reflectance is a flat surface's at normal incidence, and the colour is that of its mirror reflection in daylight. They and ε are means over polarisations. The film is free-standing and has that mean ε, and the sunlight is AM1.5G. The sphere is far smaller than the wavelength, and a value for a range is a mean over photon energy.", "r²SCAN puts the filled d bands of Au too high, so any transitions from them begin too low, in a true metal by some tenths of an eV.", "The lowest plasmon is taken as the first energy at which ε₁ rises through zero with an ε₂ under 2, or under 5 if that zero is sharp. The strongest peak of energy loss can lie far higher. Over 8 eV ε₁ often grazes zero, so the plasmon can be many eV wide, and another zero could have counted. Its energy hasn't been tested against measurement."], "structure": {"cell": {"a": 5.1, "b": 15.34, "c": 7.268}, "sites": [["Y", "4k", 0, 0, 0.2412], ["Y", "8n", 0, 0.3295, 0.2457], ["Au", "2b", 0.5, 0, 0], ["Au", "4i", 0, 0.1659, 0], ["Au", "4j", 0, 0.1636, 0.5], ["Sn", "2c", 0.5, 0, 0.5]], "relaxed_in": "r²SCAN", "starting_structure": "a calculated one from the Alexandria database"}, "values": {"unscreened_plasma_energy_of_free_electrons_eV": 3.61, "least_unscreened_plasma_energy_over_polarisations_eV": 3.31, "polarisation_of_plasmon_and_onset": "along a", "lowest_plasmon_eV": 11.99, "interband_onset_eV": null, "reflectance_percent": {"450 nm": 41, "550 nm": 45, "633 nm": 47, "650 nm": 47}, "permittivity_at_633_nm": {"ε1": -1.1, "ε2": 11}, "interband_ε2": {"0.5 eV": 85, "0.75 eV": 43, "1 eV": 25, "1.25 eV": 17, "1.5 eV": 14, "2 eV": 11, "3 eV": 9.6, "5 eV": 6.1}, "plasmonic_quality_−ε1/ε2_at_633_nm": 0.09, "colour_CIELAB": {"L*": 73, "a*": -1, "b*": 4, "C*": 4}, "sunlight_absorbed_by_an_opaque_piece_percent": 43, "daylight_through_a_10_nm_film_percent": 36, "width_of_hyperbolic_range_eV": 0.0, "absorption_of_a_small_sphere_in_water_um2_per_um3": {"400 to 700 nm": 22, "700 to 1350 nm": 8.0}, "mean_interband_ε2_from_800_to_2500_nm": 32}, "ground_state": {"method": "r²SCAN", "program": "dft", "energy_above_hull_meV_per_atom": 65, "magnetic_order": "none"}, "notes_on_the_results": {"notes": ["The free electrons' plasma energy is 3.61 eV (3.9 along a, 3.6 along b and 3.3 along c). The plasmon is given for light polarised along a, where the crystal conducts best. That polarisation's ε₁ first rises through zero at 2.73 eV, but with an ε₂ of 8.9 that is too damped to count as a plasmon. The lowest zero that is sharp, or has little loss, is the plasmon at 11.99 eV.", "Up to 8 eV, the mean ε₂ of the transitions between bands has a local peak of 7.9 at 6.1 eV. For light polarised along a, the ε₂ of the transitions between bands is already over 1 at 0.3 eV, the lowest energy that is looked at, so no onset is given. A clear window, in which it stays under 1 just above the plasmon, is looked for only where the plasmon lies under 5 eV.", "The absorption of a small sphere of it in water has no strong, clear peak between 0.5 and 5 eV, but rises to 51 μm² per μm³ by 5 eV. The sphere's plasmon needs ε₁ near −3.5 and a small ε₂.", "From 2.60 eV to 3.46 eV, ε₁ is negative for one polarisation and positive for another, and that is the widest of several such stretches. But to count as hyperbolic it has to be larger in size than ε₂ in both, and no such range is 0.05 eV wide. Within that stretch it comes nearest at 3.20 eV, where ε is 1.6 + 9.0i along a, 0.92 + 9.2i along b and −1.5 + 9.1i along c."]}, "run_times": {"this_property": ["r²SCAN single point with independent-particle optics (12 atoms, 192 k-points, 96-point k-mesh for the optics, 199 bands, k·p interpolation between the k-points): 2.0 min on 4 vCPUs (AMD EPYC)."]}}